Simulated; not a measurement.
{"series": "O K edges: oxygen vacancies in amorphous In–Zn oxide (In:Zn = 2:1)", "what_changes": "the site", "about": "These values are gathered from the members' own records, and the series may have further members that aren't given here. A pair of members is compared in the methods that have both. The methods disagree on it if two put it in opposite orders, each by more than any stated margin, and it's otherwise too close to tell if one is within that margin. Signs are counted likewise. A percentage is null where the mean size is within the margin. Agreement between methods doesn't show that they're right.", "quantities": [{"quantity": "the edge of the most changed O within 4 Å at charge 0, in eV", "methods_and_checks": ["Plane-wave PAW DFT in VASP 6.6.1, with the potentials In_d, Ga_d_GW, Zn, O and H, at 450 eV, in a periodic amorphous cell of about 72 metal atoms, made self-consistent at the one k-point (¼, ¼, ¼). Each run begins with a rough one in PBEsol, which in a charged cell gives a BRMIX warning, as it starts from neutral atoms. Every run is a single point at a structure that r²SCAN relaxed in our DFT code, in a cell that a learned potential had quenched. A defect's structure is a minimum from a search about one site. It needn't be the lowest there, nor its charge the stable one. The cell has one defect for about 100 O, and a uniform background cancels any charge. Its O are matched to the perfect film's by the least movement, which also names any vacant site, and a distance from the defect is from the nearest of that site and its H. The O K edge is the absorption of X-rays by one O's 1s electron, in the dipole approximation, as the mean of three polarisations. The cell is made self-consistent, without spin, with a whole 1s electron or half of one taken from that O and from the cell, in the meta-GGA r²SCAN or LAK. With that density held, the empty levels are found at four special k-points. A line's energy is its level, plus the cost in total energy of the whole hole in the same functional, plus one constant for each method, which puts crystalline ZnO's highest peak at 537.6 eV, the median of seven published spectra, which span 1.1 eV. Lines are Gaussians, 1 eV wide at half height, and there are no vibrations or excitations of a second electron. Everything is for 528 to 548 eV. The edge is where the cross-section first reaches 0.25 Mb, the mean energy is weighted by it, and a peak is a maximum that stands out by 3% of the highest. An initial-state shift is the depth of r²SCAN's 1s level with no hole, less the mean in the perfect cell. For that, the levels of the half of the atoms that lie furthest from the defect are aligned with the perfect cell's. The O is the hydroxyl's, or at a vacancy the one within 4 Å whose level the vacancy changes most, up or down. It's compared with the O at the same site of the perfect film. A film's spectrum would be the mean over all its O. In, Ga and Zn count as bonded to O within 2.65, 2.35 and 2.5 Å, and to H within 2.45, 2.2 and 2.25, and H to O within 1.3. At three sites in r²SCAN with a whole hole, a 3×3×3 mesh in place of the four k-points changed the cross-section by 1% on average, and moved the edge and peaks by at most 0.1 eV, though a faint peak can come or go. No larger cell was tried, and no second code has repeated a spectrum. Six measured peaks of crystalline β-Ga₂O₃, In₂O₃ and Mg(OH)₂ were compared with our nearest ones. On the scale that we had fixed beforehand, from the highest peaks of ZnO and MgO, r²SCAN's with a whole hole were 1.0 eV off on average, or 30% of the peaks' spacing, which misses our bar of 15%. That matched different peaks of MgO, so after seeing the spectra we set the scale here on ZnO alone. On it the miss is 0.5 eV (15%) with a whole hole in either functional, which is no fresh test. Half a hole does as well on the oxides, but gives no separate first peak in the hydroxide. The heights weren't checked, and we found no measured spectrum of a film like these or of a defect."], "members": [{"note": "Its form is shallow in r²SCAN, and may ionise in a larger cell."}, {"member": "cell 1, site 108, O 93 (In3)", "r²SCAN, whole hole": 530.57, "r²SCAN, half a hole": 530.3}, {"member": "cell 1, site 95, O 97 (In4)"}, {"member": "cell 2, site 128, O 151 (In3Zn)", "r²SCAN, half a hole": 531.28, "LAK, whole hole": 531.54}, {"note": "Its form is shallow in r²SCAN, and may ionise in a larger cell.", "r²SCAN, whole hole": 530.91, "r²SCAN, half a hole": 530.69}, {"note": "Its form leaves a lasting rearrangement of the film."}, {"r²SCAN, whole hole": 531.09, "r²SCAN, half a hole": 530.96, "LAK, whole hole": 531.03}, {"note": "Its form is shallow in r²SCAN, and may ionise in a larger cell.", "r²SCAN, whole hole": 530.65, "r²SCAN, half a hole": 530.09, "LAK, whole hole": 530.61}, {"member": "cell 3, site 156, O 151 (In3Zn)", "note": "Its form is shallow in r²SCAN, and may ionise in a larger cell.", "r²SCAN, whole hole": 531.65, "r²SCAN, half a hole": 531.45, "LAK, whole hole": 531.62}, {"note": "Its form leaves a lasting rearrangement of the film."}, {"member": "cell 4, site 95, O 154 (In3)", "r²SCAN, half a hole": 530.63, "LAK, whole hole": 530.87}, {"member": "cell 5, site 150, O 138 (In4Zn)", "note": "Its form relaxes to another structure in HSE06.", "LAK, whole hole": 531.37}, {"r²SCAN, half a hole": 530.56, "LAK, whole hole": 530.74}, {"member": "cell 6, site 154, O 122 (In3Zn)", "note": "Its form is shallow in r²SCAN, and may ionise in a larger cell.", "r²SCAN, whole hole": 532.2, "r²SCAN, half a hole": 532.12, "LAK, whole hole": 532.21}, {"member": "cell 6, site 77, O 84 (In2Zn2)", "note": "Its form leaves a lasting rearrangement of the film."}, {"note": "Its form leaves a lasting rearrangement of the film."}, {"note": "Its form is shallow in r²SCAN, and may ionise in a larger cell.", "r²SCAN, whole hole": 531.36}, {"member": "cell 8, site 105, O 142 (In4)", "note": "Its form is shallow in r²SCAN, and may ionise in a larger cell. Its form leaves a lasting rearrangement of the film.", "r²SCAN, whole hole": 531.35, "r²SCAN, half a hole": 531.09, "LAK, whole hole": 531.31}, {"note": "Its form is shallow in r²SCAN, and may ionise in a larger cell.", "r²SCAN, whole hole": 531.28, "r²SCAN, half a hole": 531.02}, {"note": "Its form leaves a lasting rearrangement of the film."}, {"member": "cell 8, site 97, O 100 (InZn2)", "note": "Its form is shallow in r²SCAN, and may ionise in a larger cell. Its form leaves a lasting rearrangement of the film. Its form relaxes to another structure in HSE06.", "r²SCAN, whole hole": 531.15, "r²SCAN, half a hole": 530.87}]}, {"quantity": "the mean energy of the most changed O within 4 Å at charge 0, in eV", "methods_and_checks": ["Plane-wave PAW DFT in VASP 6.6.1, with the potentials In_d, Ga_d_GW, Zn, O and H, at 450 eV, in a periodic amorphous cell of about 72 metal atoms, made self-consistent at the one k-point (¼, ¼, ¼). Each run begins with a rough one in PBEsol, which in a charged cell gives a BRMIX warning, as it starts from neutral atoms. Every run is a single point at a structure that r²SCAN relaxed in our DFT code, in a cell that a learned potential had quenched. A defect's structure is a minimum from a search about one site. It needn't be the lowest there, nor its charge the stable one. The cell has one defect for about 100 O, and a uniform background cancels any charge. Its O are matched to the perfect film's by the least movement, which also names any vacant site, and a distance from the defect is from the nearest of that site and its H. The O K edge is the absorption of X-rays by one O's 1s electron, in the dipole approximation, as the mean of three polarisations. The cell is made self-consistent, without spin, with a whole 1s electron or half of one taken from that O and from the cell, in the meta-GGA r²SCAN or LAK. With that density held, the empty levels are found at four special k-points. A line's energy is its level, plus the cost in total energy of the whole hole in the same functional, plus one constant for each method, which puts crystalline ZnO's highest peak at 537.6 eV, the median of seven published spectra, which span 1.1 eV. Lines are Gaussians, 1 eV wide at half height, and there are no vibrations or excitations of a second electron. Everything is for 528 to 548 eV. The edge is where the cross-section first reaches 0.25 Mb, the mean energy is weighted by it, and a peak is a maximum that stands out by 3% of the highest. An initial-state shift is the depth of r²SCAN's 1s level with no hole, less the mean in the perfect cell. For that, the levels of the half of the atoms that lie furthest from the defect are aligned with the perfect cell's. The O is the hydroxyl's, or at a vacancy the one within 4 Å whose level the vacancy changes most, up or down. It's compared with the O at the same site of the perfect film. A film's spectrum would be the mean over all its O. In, Ga and Zn count as bonded to O within 2.65, 2.35 and 2.5 Å, and to H within 2.45, 2.2 and 2.25, and H to O within 1.3. At three sites in r²SCAN with a whole hole, a 3×3×3 mesh in place of the four k-points changed the cross-section by 1% on average, and moved the edge and peaks by at most 0.1 eV, though a faint peak can come or go. No larger cell was tried, and no second code has repeated a spectrum. Six measured peaks of crystalline β-Ga₂O₃, In₂O₃ and Mg(OH)₂ were compared with our nearest ones. On the scale that we had fixed beforehand, from the highest peaks of ZnO and MgO, r²SCAN's with a whole hole were 1.0 eV off on average, or 30% of the peaks' spacing, which misses our bar of 15%. That matched different peaks of MgO, so after seeing the spectra we set the scale here on ZnO alone. On it the miss is 0.5 eV (15%) with a whole hole in either functional, which is no fresh test. Half a hole does as well on the oxides, but gives no separate first peak in the hydroxide. The heights weren't checked, and we found no measured spectrum of a film like these or of a defect."], "members": [{"note": "Its form is shallow in r²SCAN, and may ionise in a larger cell."}, {"member": "cell 1, site 108, O 93 (In3)", "LAK, whole hole": 538.1}, {"member": "cell 1, site 95, O 97 (In4)"}, {"member": "cell 2, site 128, O 151 (In3Zn)", "r²SCAN, half a hole": 538.08}, {"note": "Its form is shallow in r²SCAN, and may ionise in a larger cell.", "r²SCAN, whole hole": 538.27, "r²SCAN, half a hole": 538.23, "LAK, whole hole": 538.24}, {"note": "Its form leaves a lasting rearrangement of the film."}, {"r²SCAN, whole hole": 538.0, "r²SCAN, half a hole": 538.1}, {"note": "Its form is shallow in r²SCAN, and may ionise in a larger cell.", "r²SCAN, whole hole": 538.17, "r²SCAN, half a hole": 538.04}, {"member": "cell 3, site 156, O 151 (In3Zn)", "note": "Its form is shallow in r²SCAN, and may ionise in a larger cell.", "r²SCAN, whole hole": 538.04, "r²SCAN, half a hole": 538.1, "LAK, whole hole": 538.03}, {"note": "Its form leaves a lasting rearrangement of the film."}, {"member": "cell 4, site 95, O 154 (In3)", "r²SCAN, whole hole": 537.99, "r²SCAN, half a hole": 537.9}, {"member": "cell 5, site 150, O 138 (In4Zn)", "note": "Its form relaxes to another structure in HSE06.", "LAK, whole hole": 537.97}, {"r²SCAN, whole hole": 538.27, "r²SCAN, half a hole": 538.16}, {"member": "cell 6, site 154, O 122 (In3Zn)", "note": "Its form is shallow in r²SCAN, and may ionise in a larger cell.", "r²SCAN, whole hole": 538.63, "r²SCAN, half a hole": 538.83, "LAK, whole hole": 538.6}, {"member": "cell 6, site 77, O 84 (In2Zn2)", "note": "Its form leaves a lasting rearrangement of the film."}, {"note": "Its form leaves a lasting rearrangement of the film."}, {"note": "Its form is shallow in r²SCAN, and may ionise in a larger cell.", "LAK, whole hole": 537.91}, {"member": "cell 8, site 105, O 142 (In4)", "note": "Its form is shallow in r²SCAN, and may ionise in a larger cell. Its form leaves a lasting rearrangement of the film.", "r²SCAN, whole hole": 538.08, "r²SCAN, half a hole": 538.11}, {"note": "Its form is shallow in r²SCAN, and may ionise in a larger cell.", "r²SCAN, whole hole": 538.27, "r²SCAN, half a hole": 538.26, "LAK, whole hole": 538.26}, {"note": "Its form leaves a lasting rearrangement of the film."}, {"member": "cell 8, site 97, O 100 (InZn2)", "note": "Its form is shallow in r²SCAN, and may ionise in a larger cell. Its form leaves a lasting rearrangement of the film. Its form relaxes to another structure in HSE06.", "r²SCAN, half a hole": 538.34, "LAK, whole hole": 538.26}]}, {"quantity": "the change from the perfect film in the edge of the most changed O within 4 Å at charge 0, in eV", "methods_and_checks": ["Plane-wave PAW DFT in VASP 6.6.1, with the potentials In_d, Ga_d_GW, Zn, O and H, at 450 eV, in a periodic amorphous cell of about 72 metal atoms, made self-consistent at the one k-point (¼, ¼, ¼). Each run begins with a rough one in PBEsol, which in a charged cell gives a BRMIX warning, as it starts from neutral atoms. Every run is a single point at a structure that r²SCAN relaxed in our DFT code, in a cell that a learned potential had quenched. A defect's structure is a minimum from a search about one site. It needn't be the lowest there, nor its charge the stable one. The cell has one defect for about 100 O, and a uniform background cancels any charge. Its O are matched to the perfect film's by the least movement, which also names any vacant site, and a distance from the defect is from the nearest of that site and its H. The O K edge is the absorption of X-rays by one O's 1s electron, in the dipole approximation, as the mean of three polarisations. The cell is made self-consistent, without spin, with a whole 1s electron or half of one taken from that O and from the cell, in the meta-GGA r²SCAN or LAK. With that density held, the empty levels are found at four special k-points. A line's energy is its level, plus the cost in total energy of the whole hole in the same functional, plus one constant for each method, which puts crystalline ZnO's highest peak at 537.6 eV, the median of seven published spectra, which span 1.1 eV. Lines are Gaussians, 1 eV wide at half height, and there are no vibrations or excitations of a second electron. Everything is for 528 to 548 eV. The edge is where the cross-section first reaches 0.25 Mb, the mean energy is weighted by it, and a peak is a maximum that stands out by 3% of the highest. An initial-state shift is the depth of r²SCAN's 1s level with no hole, less the mean in the perfect cell. For that, the levels of the half of the atoms that lie furthest from the defect are aligned with the perfect cell's. The O is the hydroxyl's, or at a vacancy the one within 4 Å whose level the vacancy changes most, up or down. It's compared with the O at the same site of the perfect film. A film's spectrum would be the mean over all its O. In, Ga and Zn count as bonded to O within 2.65, 2.35 and 2.5 Å, and to H within 2.45, 2.2 and 2.25, and H to O within 1.3. At three sites in r²SCAN with a whole hole, a 3×3×3 mesh in place of the four k-points changed the cross-section by 1% on average, and moved the edge and peaks by at most 0.1 eV, though a faint peak can come or go. No larger cell was tried, and no second code has repeated a spectrum. Six measured peaks of crystalline β-Ga₂O₃, In₂O₃ and Mg(OH)₂ were compared with our nearest ones. On the scale that we had fixed beforehand, from the highest peaks of ZnO and MgO, r²SCAN's with a whole hole were 1.0 eV off on average, or 30% of the peaks' spacing, which misses our bar of 15%. That matched different peaks of MgO, so after seeing the spectra we set the scale here on ZnO alone. On it the miss is 0.5 eV (15%) with a whole hole in either functional, which is no fresh test. Half a hole does as well on the oxides, but gives no separate first peak in the hydroxide. The heights weren't checked, and we found no measured spectrum of a film like these or of a defect."], "members": [{"note": "Its form is shallow in r²SCAN, and may ionise in a larger cell."}, {"member": "cell 1, site 108, O 93 (In3)", "r²SCAN, whole hole": -0.56}, {"member": "cell 1, site 95, O 97 (In4)"}, {"member": "cell 2, site 128, O 151 (In3Zn)", "r²SCAN, half a hole": -0.3}, {"note": "Its form is shallow in r²SCAN, and may ionise in a larger cell.", "r²SCAN, half a hole": -0.37}, {"note": "Its form leaves a lasting rearrangement of the film."}, {"r²SCAN, whole hole": -0.53, "r²SCAN, half a hole": -0.5, "LAK, whole hole": -0.54}, {"note": "Its form is shallow in r²SCAN, and may ionise in a larger cell.", "r²SCAN, whole hole": -0.93, "r²SCAN, half a hole": -1.32, "LAK, whole hole": -0.94}, {"member": "cell 3, site 156, O 151 (In3Zn)", "note": "Its form is shallow in r²SCAN, and may ionise in a larger cell.", "r²SCAN, whole hole": 0.02, "r²SCAN, half a hole": -0.01, "LAK, whole hole": 0.01}, {"note": "Its form leaves a lasting rearrangement of the film.", "r²SCAN, whole hole": -0.28, "LAK, whole hole": -0.32}, {"member": "cell 4, site 95, O 154 (In3)", "r²SCAN, whole hole": -0.19, "r²SCAN, half a hole": -0.37, "LAK, whole hole": -0.21}, {"member": "cell 5, site 150, O 138 (In4Zn)", "note": "Its form relaxes to another structure in HSE06.", "r²SCAN, whole hole": -0.23, "r²SCAN, half a hole": -0.3, "LAK, whole hole": -0.23}, {"LAK, whole hole": -0.28}, {"r²SCAN, whole hole": -0.9, "r²SCAN, half a hole": -1.14, "LAK, whole hole": -0.94}, {"member": "cell 6, site 154, O 122 (In3Zn)", "note": "Its form is shallow in r²SCAN, and may ionise in a larger cell.", "LAK, whole hole": 0.23}, {"r²SCAN, half a hole": -0.3, "LAK, whole hole": -0.28}, {"member": "cell 6, site 77, O 84 (In2Zn2)", "note": "Its form leaves a lasting rearrangement of the film.", "r²SCAN, whole hole": 0.53, "r²SCAN, half a hole": 0.54}, {"note": "Its form leaves a lasting rearrangement of the film.", "r²SCAN, whole hole": -0.03, "r²SCAN, half a hole": -0.08, "LAK, whole hole": -0.02}, {"note": "Its form is shallow in r²SCAN, and may ionise in a larger cell.", "r²SCAN, whole hole": 0.01, "r²SCAN, half a hole": -0.04, "LAK, whole hole": -0.01}, {"member": "cell 8, site 105, O 142 (In4)", "note": "Its form is shallow in r²SCAN, and may ionise in a larger cell. Its form leaves a lasting rearrangement of the film.", "r²SCAN, half a hole": -0.35, "LAK, whole hole": -0.35}, {"note": "Its form is shallow in r²SCAN, and may ionise in a larger cell.", "r²SCAN, whole hole": 0.01, "r²SCAN, half a hole": -0.03, "LAK, whole hole": 0.0}, {"note": "Its form leaves a lasting rearrangement of the film.", "r²SCAN, whole hole": -0.6, "r²SCAN, half a hole": -0.41}, {"member": "cell 8, site 97, O 100 (InZn2)", "note": "Its form is shallow in r²SCAN, and may ionise in a larger cell. Its form leaves a lasting rearrangement of the film. Its form relaxes to another structure in HSE06.", "r²SCAN, whole hole": -0.37, "r²SCAN, half a hole": -0.53, "LAK, whole hole": -0.4}]}, {"quantity": "the change from the perfect film in the mean energy of the most changed O within 4 Å at charge 0, in eV", "methods_and_checks": ["Plane-wave PAW DFT in VASP 6.6.1, with the potentials In_d, Ga_d_GW, Zn, O and H, at 450 eV, in a periodic amorphous cell of about 72 metal atoms, made self-consistent at the one k-point (¼, ¼, ¼). Each run begins with a rough one in PBEsol, which in a charged cell gives a BRMIX warning, as it starts from neutral atoms. Every run is a single point at a structure that r²SCAN relaxed in our DFT code, in a cell that a learned potential had quenched. A defect's structure is a minimum from a search about one site. It needn't be the lowest there, nor its charge the stable one. The cell has one defect for about 100 O, and a uniform background cancels any charge. Its O are matched to the perfect film's by the least movement, which also names any vacant site, and a distance from the defect is from the nearest of that site and its H. The O K edge is the absorption of X-rays by one O's 1s electron, in the dipole approximation, as the mean of three polarisations. The cell is made self-consistent, without spin, with a whole 1s electron or half of one taken from that O and from the cell, in the meta-GGA r²SCAN or LAK. With that density held, the empty levels are found at four special k-points. A line's energy is its level, plus the cost in total energy of the whole hole in the same functional, plus one constant for each method, which puts crystalline ZnO's highest peak at 537.6 eV, the median of seven published spectra, which span 1.1 eV. Lines are Gaussians, 1 eV wide at half height, and there are no vibrations or excitations of a second electron. Everything is for 528 to 548 eV. The edge is where the cross-section first reaches 0.25 Mb, the mean energy is weighted by it, and a peak is a maximum that stands out by 3% of the highest. An initial-state shift is the depth of r²SCAN's 1s level with no hole, less the mean in the perfect cell. For that, the levels of the half of the atoms that lie furthest from the defect are aligned with the perfect cell's. The O is the hydroxyl's, or at a vacancy the one within 4 Å whose level the vacancy changes most, up or down. It's compared with the O at the same site of the perfect film. A film's spectrum would be the mean over all its O. In, Ga and Zn count as bonded to O within 2.65, 2.35 and 2.5 Å, and to H within 2.45, 2.2 and 2.25, and H to O within 1.3. At three sites in r²SCAN with a whole hole, a 3×3×3 mesh in place of the four k-points changed the cross-section by 1% on average, and moved the edge and peaks by at most 0.1 eV, though a faint peak can come or go. No larger cell was tried, and no second code has repeated a spectrum. Six measured peaks of crystalline β-Ga₂O₃, In₂O₃ and Mg(OH)₂ were compared with our nearest ones. On the scale that we had fixed beforehand, from the highest peaks of ZnO and MgO, r²SCAN's with a whole hole were 1.0 eV off on average, or 30% of the peaks' spacing, which misses our bar of 15%. That matched different peaks of MgO, so after seeing the spectra we set the scale here on ZnO alone. On it the miss is 0.5 eV (15%) with a whole hole in either functional, which is no fresh test. Half a hole does as well on the oxides, but gives no separate first peak in the hydroxide. The heights weren't checked, and we found no measured spectrum of a film like these or of a defect."], "members": [{"note": "Its form is shallow in r²SCAN, and may ionise in a larger cell.", "LAK, whole hole": -0.09}, {"member": "cell 1, site 108, O 93 (In3)", "r²SCAN, whole hole": -0.08, "r²SCAN, half a hole": -0.32}, {"member": "cell 1, site 95, O 97 (In4)"}, {"member": "cell 2, site 128, O 151 (In3Zn)", "r²SCAN, half a hole": 0.08}, {"note": "Its form is shallow in r²SCAN, and may ionise in a larger cell.", "r²SCAN, half a hole": -0.62}, {"note": "Its form leaves a lasting rearrangement of the film.", "r²SCAN, whole hole": -0.05, "LAK, whole hole": -0.06}, {"LAK, whole hole": -0.23}, {"note": "Its form is shallow in r²SCAN, and may ionise in a larger cell.", "r²SCAN, half a hole": -0.07}, {"member": "cell 3, site 156, O 151 (In3Zn)", "note": "Its form is shallow in r²SCAN, and may ionise in a larger cell.", "r²SCAN, whole hole": -0.3, "r²SCAN, half a hole": -0.39}, {"note": "Its form leaves a lasting rearrangement of the film.", "r²SCAN, half a hole": -0.2}, {"member": "cell 4, site 95, O 154 (In3)", "r²SCAN, whole hole": -0.23, "LAK, whole hole": -0.21}, {"member": "cell 5, site 150, O 138 (In4Zn)", "note": "Its form relaxes to another structure in HSE06.", "r²SCAN, whole hole": -0.1, "LAK, whole hole": -0.09}, {"r²SCAN, half a hole": -0.09, "LAK, whole hole": 0.09}, {"r²SCAN, whole hole": -0.3, "LAK, whole hole": -0.3}, {"member": "cell 6, site 154, O 122 (In3Zn)", "note": "Its form is shallow in r²SCAN, and may ionise in a larger cell.", "r²SCAN, whole hole": -0.09, "LAK, whole hole": -0.09}, {"r²SCAN, whole hole": 0.08, "r²SCAN, half a hole": -0.06, "LAK, whole hole": 0.07}, {"member": "cell 6, site 77, O 84 (In2Zn2)", "note": "Its form leaves a lasting rearrangement of the film.", "r²SCAN, whole hole": 0.02, "r²SCAN, half a hole": 0.0, "LAK, whole hole": 0.01}, {"note": "Its form leaves a lasting rearrangement of the film.", "r²SCAN, whole hole": -0.08, "r²SCAN, half a hole": -0.09, "LAK, whole hole": -0.06}, {"note": "Its form is shallow in r²SCAN, and may ionise in a larger cell.", "r²SCAN, whole hole": -0.07, "LAK, whole hole": -0.1}, {"member": "cell 8, site 105, O 142 (In4)", "note": "Its form is shallow in r²SCAN, and may ionise in a larger cell. Its form leaves a lasting rearrangement of the film.", "r²SCAN, whole hole": -0.16, "r²SCAN, half a hole": -0.32, "LAK, whole hole": -0.18}, {"note": "Its form is shallow in r²SCAN, and may ionise in a larger cell.", "r²SCAN, half a hole": 0.02}, {"note": "Its form leaves a lasting rearrangement of the film.", "r²SCAN, half a hole": -0.3, "LAK, whole hole": -0.18}, {"member": "cell 8, site 97, O 100 (InZn2)", "note": "Its form is shallow in r²SCAN, and may ionise in a larger cell. Its form leaves a lasting rearrangement of the film. Its form relaxes to another structure in HSE06.", "r²SCAN, whole hole": 0.03, "r²SCAN, half a hole": -0.07, "LAK, whole hole": 0.0}]}, {"quantity": "the edge of the most changed O within 4 Å at charge +2, in eV", "methods_and_checks": ["Plane-wave PAW DFT in VASP 6.6.1, with the potentials In_d, Ga_d_GW, Zn, O and H, at 450 eV, in a periodic amorphous cell of about 72 metal atoms, made self-consistent at the one k-point (¼, ¼, ¼). Each run begins with a rough one in PBEsol, which in a charged cell gives a BRMIX warning, as it starts from neutral atoms. Every run is a single point at a structure that r²SCAN relaxed in our DFT code, in a cell that a learned potential had quenched. A defect's structure is a minimum from a search about one site. It needn't be the lowest there, nor its charge the stable one. The cell has one defect for about 100 O, and a uniform background cancels any charge. Its O are matched to the perfect film's by the least movement, which also names any vacant site, and a distance from the defect is from the nearest of that site and its H. The O K edge is the absorption of X-rays by one O's 1s electron, in the dipole approximation, as the mean of three polarisations. The cell is made self-consistent, without spin, with a whole 1s electron or half of one taken from that O and from the cell, in the meta-GGA r²SCAN or LAK. With that density held, the empty levels are found at four special k-points. A line's energy is its level, plus the cost in total energy of the whole hole in the same functional, plus one constant for each method, which puts crystalline ZnO's highest peak at 537.6 eV, the median of seven published spectra, which span 1.1 eV. Lines are Gaussians, 1 eV wide at half height, and there are no vibrations or excitations of a second electron. Everything is for 528 to 548 eV. The edge is where the cross-section first reaches 0.25 Mb, the mean energy is weighted by it, and a peak is a maximum that stands out by 3% of the highest. An initial-state shift is the depth of r²SCAN's 1s level with no hole, less the mean in the perfect cell. For that, the levels of the half of the atoms that lie furthest from the defect are aligned with the perfect cell's. The O is the hydroxyl's, or at a vacancy the one within 4 Å whose level the vacancy changes most, up or down. It's compared with the O at the same site of the perfect film. A film's spectrum would be the mean over all its O. The initial-state shifts aren't corrected for the charged defect's periodic images or background. In, Ga and Zn count as bonded to O within 2.65, 2.35 and 2.5 Å, and to H within 2.45, 2.2 and 2.25, and H to O within 1.3. At three sites in r²SCAN with a whole hole, a 3×3×3 mesh in place of the four k-points changed the cross-section by 1% on average, and moved the edge and peaks by at most 0.1 eV, though a faint peak can come or go. No larger cell was tried, and no second code has repeated a spectrum. Six measured peaks of crystalline β-Ga₂O₃, In₂O₃ and Mg(OH)₂ were compared with our nearest ones. On the scale that we had fixed beforehand, from the highest peaks of ZnO and MgO, r²SCAN's with a whole hole were 1.0 eV off on average, or 30% of the peaks' spacing, which misses our bar of 15%. That matched different peaks of MgO, so after seeing the spectra we set the scale here on ZnO alone. On it the miss is 0.5 eV (15%) with a whole hole in either functional, which is no fresh test. Half a hole does as well on the oxides, but gives no separate first peak in the hydroxide. The heights weren't checked, and we found no measured spectrum of a film like these or of a defect."], "members": [{"note": "Its form lies over another that a wider search found at its site.", "r²SCAN, whole hole": 531.38, "r²SCAN, half a hole": 531.16}, {"note": "Its form lies over another that a wider search found at its site.", "r²SCAN, whole hole": 531.43, "LAK, whole hole": 531.35}, {"member": "cell 1, site 108, O 120 (In2Zn2)", "r²SCAN, whole hole": 531.19, "r²SCAN, half a hole": 531.05, "LAK, whole hole": 531.11}, {"note": "Its form leaves a lasting rearrangement of the film. Its form lies over another that a wider search found at its site.", "r²SCAN, whole hole": 531.01, "r²SCAN, half a hole": 530.75, "LAK, whole hole": 530.91}, {"note": "Its form leaves a lasting rearrangement of the film.", "r²SCAN, half a hole": 531.05, "LAK, whole hole": 531.33}, {"r²SCAN, whole hole": 531.18, "LAK, whole hole": 531.11}, {"member": "cell 2, site 156, O 90 (In3Zn)", "r²SCAN, whole hole": 531.94, "r²SCAN, half a hole": 531.76, "LAK, whole hole": 531.85}, {"note": "Its form leaves a lasting rearrangement of the film.", "r²SCAN, whole hole": 531.53, "r²SCAN, half a hole": 531.29, "LAK, whole hole": 531.48}, {"note": "Its form lies over another that a wider search found at its site.", "r²SCAN, whole hole": 531.12, "LAK, whole hole": 531.0}, {"note": "Its form leaves a lasting rearrangement of the film.", "r²SCAN, whole hole": 531.11, "r²SCAN, half a hole": 530.89}, {"note": "Its form leaves a lasting rearrangement of the film.", "r²SCAN, whole hole": 531.03, "LAK, whole hole": 530.91}, {"note": "Its form leaves a lasting rearrangement of the film.", "r²SCAN, whole hole": 531.12, "r²SCAN, half a hole": 530.89}, {"r²SCAN, whole hole": 530.96, "r²SCAN, half a hole": 530.8}, {"note": "Its form lies over another that a wider search found at its site."}, {"note": "Its form leaves a lasting rearrangement of the film."}, {"member": "cell 4, site 82, O 104 (In4)", "r²SCAN, whole hole": 531.26, "r²SCAN, half a hole": 531.06}, {"member": "cell 4, site 95, O 108 (In4)", "r²SCAN, whole hole": 530.71, "r²SCAN, half a hole": 530.68, "LAK, whole hole": 530.43}, {"member": "cell 5, site 141, O 119 (In4)", "note": "Its form leaves a lasting rearrangement of the film.", "r²SCAN, whole hole": 531.62, "r²SCAN, half a hole": 531.42, "LAK, whole hole": 531.56}, {"member": "cell 5, site 150, O 150 (In4)", "note": "Its form lies over another that a wider search found at its site.", "r²SCAN, whole hole": 531.09, "r²SCAN, half a hole": 530.82, "LAK, whole hole": 531.06}, {"member": "cell 5, site 150, from a later search, O 88 (In3)", "LAK, whole hole": 530.77}, {"note": "Its form lies over another that a wider search found at its site.", "r²SCAN, whole hole": 530.85, "r²SCAN, half a hole": 530.63, "LAK, whole hole": 530.72}, {"member": "cell 5, site 156, from a later search, O 75 (In3Zn)", "r²SCAN, whole hole": 531.16, "r²SCAN, half a hole": 530.88, "LAK, whole hole": 531.07}, {"r²SCAN, whole hole": 531.43, "r²SCAN, half a hole": 531.18}, {"note": "Its form lies over another that a wider search found at its site."}, {"member": "cell 6, site 154, O 164 (In3Zn)", "r²SCAN, whole hole": 531.02, "r²SCAN, half a hole": 530.71, "LAK, whole hole": 531.03}, {"note": "Its form leaves a lasting rearrangement of the film. Its form lies over another that a wider search found at its site.", "r²SCAN, whole hole": 531.26, "r²SCAN, half a hole": 531.05, "LAK, whole hole": 531.19}, {"note": "Its form lies over another that a wider search found at its site.", "r²SCAN, half a hole": 531.16, "LAK, whole hole": 531.17}, {"r²SCAN, whole hole": 531.51, "r²SCAN, half a hole": 531.23}, {"note": "Its form leaves a lasting rearrangement of the film.", "r²SCAN, whole hole": 531.46, "LAK, whole hole": 531.37}, {"member": "cell 7, site 78, O 142 (In3Zn)", "note": "Its form leaves a lasting rearrangement of the film.", "r²SCAN, whole hole": 531.58, "r²SCAN, half a hole": 531.43, "LAK, whole hole": 531.53}, {"member": "cell 8, site 105, O 142 (In4)", "r²SCAN, whole hole": 531.31, "r²SCAN, half a hole": 531.08, "LAK, whole hole": 531.24}, {"note": "Its form leaves a lasting rearrangement of the film."}, {"member": "cell 8, site 73, O 89 (InZn2)", "note": "Its form lies over another that a wider search found at its site.", "r²SCAN, whole hole": 531.43, "r²SCAN, half a hole": 531.25}, {"note": "Its form leaves a lasting rearrangement of the film. Its form relaxes to another structure in HSE06.", "r²SCAN, whole hole": 531.33, "r²SCAN, half a hole": 531.11, "LAK, whole hole": 531.25}]}, {"quantity": "the mean energy of the most changed O within 4 Å at charge +2, in eV", "methods_and_checks": ["Plane-wave PAW DFT in VASP 6.6.1, with the potentials In_d, Ga_d_GW, Zn, O and H, at 450 eV, in a periodic amorphous cell of about 72 metal atoms, made self-consistent at the one k-point (¼, ¼, ¼). Each run begins with a rough one in PBEsol, which in a charged cell gives a BRMIX warning, as it starts from neutral atoms. Every run is a single point at a structure that r²SCAN relaxed in our DFT code, in a cell that a learned potential had quenched. A defect's structure is a minimum from a search about one site. It needn't be the lowest there, nor its charge the stable one. The cell has one defect for about 100 O, and a uniform background cancels any charge. Its O are matched to the perfect film's by the least movement, which also names any vacant site, and a distance from the defect is from the nearest of that site and its H. The O K edge is the absorption of X-rays by one O's 1s electron, in the dipole approximation, as the mean of three polarisations. The cell is made self-consistent, without spin, with a whole 1s electron or half of one taken from that O and from the cell, in the meta-GGA r²SCAN or LAK. With that density held, the empty levels are found at four special k-points. A line's energy is its level, plus the cost in total energy of the whole hole in the same functional, plus one constant for each method, which puts crystalline ZnO's highest peak at 537.6 eV, the median of seven published spectra, which span 1.1 eV. Lines are Gaussians, 1 eV wide at half height, and there are no vibrations or excitations of a second electron. Everything is for 528 to 548 eV. The edge is where the cross-section first reaches 0.25 Mb, the mean energy is weighted by it, and a peak is a maximum that stands out by 3% of the highest. An initial-state shift is the depth of r²SCAN's 1s level with no hole, less the mean in the perfect cell. For that, the levels of the half of the atoms that lie furthest from the defect are aligned with the perfect cell's. The O is the hydroxyl's, or at a vacancy the one within 4 Å whose level the vacancy changes most, up or down. It's compared with the O at the same site of the perfect film. A film's spectrum would be the mean over all its O. The initial-state shifts aren't corrected for the charged defect's periodic images or background. In, Ga and Zn count as bonded to O within 2.65, 2.35 and 2.5 Å, and to H within 2.45, 2.2 and 2.25, and H to O within 1.3. At three sites in r²SCAN with a whole hole, a 3×3×3 mesh in place of the four k-points changed the cross-section by 1% on average, and moved the edge and peaks by at most 0.1 eV, though a faint peak can come or go. No larger cell was tried, and no second code has repeated a spectrum. Six measured peaks of crystalline β-Ga₂O₃, In₂O₃ and Mg(OH)₂ were compared with our nearest ones. On the scale that we had fixed beforehand, from the highest peaks of ZnO and MgO, r²SCAN's with a whole hole were 1.0 eV off on average, or 30% of the peaks' spacing, which misses our bar of 15%. That matched different peaks of MgO, so after seeing the spectra we set the scale here on ZnO alone. On it the miss is 0.5 eV (15%) with a whole hole in either functional, which is no fresh test. Half a hole does as well on the oxides, but gives no separate first peak in the hydroxide. The heights weren't checked, and we found no measured spectrum of a film like these or of a defect."], "members": [{"note": "Its form lies over another that a wider search found at its site.", "LAK, whole hole": 537.89}, {"note": "Its form lies over another that a wider search found at its site.", "r²SCAN, whole hole": 538.19, "r²SCAN, half a hole": 538.27, "LAK, whole hole": 538.18}, {"member": "cell 1, site 108, O 120 (In2Zn2)", "r²SCAN, whole hole": 538.2, "r²SCAN, half a hole": 538.31, "LAK, whole hole": 538.15}, {"note": "Its form leaves a lasting rearrangement of the film. Its form lies over another that a wider search found at its site.", "r²SCAN, whole hole": 537.94, "r²SCAN, half a hole": 537.98, "LAK, whole hole": 537.92}, {"note": "Its form leaves a lasting rearrangement of the film.", "r²SCAN, whole hole": 538.04, "r²SCAN, half a hole": 537.99, "LAK, whole hole": 538.0}, {"LAK, whole hole": 538.1}, {"member": "cell 2, site 156, O 90 (In3Zn)", "r²SCAN, half a hole": 538.47, "LAK, whole hole": 538.33}, {"note": "Its form leaves a lasting rearrangement of the film.", "r²SCAN, whole hole": 538.2, "r²SCAN, half a hole": 538.31, "LAK, whole hole": 538.21}, {"note": "Its form lies over another that a wider search found at its site.", "r²SCAN, whole hole": 538.05, "LAK, whole hole": 537.99}, {"note": "Its form leaves a lasting rearrangement of the film.", "r²SCAN, half a hole": 538.2}, {"note": "Its form leaves a lasting rearrangement of the film.", "r²SCAN, whole hole": 537.97}, {"note": "Its form leaves a lasting rearrangement of the film.", "r²SCAN, whole hole": 538.45, "r²SCAN, half a hole": 538.59}, {"r²SCAN, whole hole": 538.26, "r²SCAN, half a hole": 538.33}, {"note": "Its form lies over another that a wider search found at its site."}, {"note": "Its form leaves a lasting rearrangement of the film."}, {"member": "cell 4, site 82, O 104 (In4)", "r²SCAN, whole hole": 537.98, "r²SCAN, half a hole": 538.0}, {"member": "cell 4, site 95, O 108 (In4)", "r²SCAN, whole hole": 538.11, "r²SCAN, half a hole": 538.18, "LAK, whole hole": 538.08}, {"member": "cell 5, site 141, O 119 (In4)", "note": "Its form leaves a lasting rearrangement of the film.", "LAK, whole hole": 538.27}, {"member": "cell 5, site 150, O 150 (In4)", "note": "Its form lies over another that a wider search found at its site.", "LAK, whole hole": 537.8}, {"member": "cell 5, site 150, from a later search, O 88 (In3)", "r²SCAN, whole hole": 538.23, "r²SCAN, half a hole": 538.26, "LAK, whole hole": 538.17}, {"note": "Its form lies over another that a wider search found at its site.", "r²SCAN, whole hole": 537.92, "r²SCAN, half a hole": 537.88}, {"member": "cell 5, site 156, from a later search, O 75 (In3Zn)", "r²SCAN, whole hole": 538.26, "LAK, whole hole": 538.21}, {"r²SCAN, whole hole": 538.4, "r²SCAN, half a hole": 538.45, "LAK, whole hole": 538.34}, {"note": "Its form lies over another that a wider search found at its site."}, {"member": "cell 6, site 154, O 164 (In3Zn)", "r²SCAN, half a hole": 538.1, "LAK, whole hole": 538.0}, {"note": "Its form leaves a lasting rearrangement of the film. Its form lies over another that a wider search found at its site.", "r²SCAN, half a hole": 538.41, "LAK, whole hole": 538.26}, {"note": "Its form lies over another that a wider search found at its site.", "r²SCAN, whole hole": 538.2, "r²SCAN, half a hole": 538.26, "LAK, whole hole": 538.15}, {"r²SCAN, half a hole": 538.68, "LAK, whole hole": 538.47}, {"note": "Its form leaves a lasting rearrangement of the film.", "r²SCAN, whole hole": 538.23, "LAK, whole hole": 538.21}, {"member": "cell 7, site 78, O 142 (In3Zn)", "note": "Its form leaves a lasting rearrangement of the film.", "r²SCAN, whole hole": 538.27, "r²SCAN, half a hole": 538.49}, {"member": "cell 8, site 105, O 142 (In4)"}, {"note": "Its form leaves a lasting rearrangement of the film."}, {"member": "cell 8, site 73, O 89 (InZn2)", "note": "Its form lies over another that a wider search found at its site.", "r²SCAN, half a hole": 538.52}, {"note": "Its form leaves a lasting rearrangement of the film. Its form relaxes to another structure in HSE06.", "LAK, whole hole": 538.41}]}, {"quantity": "the change from the perfect film in the edge of the most changed O within 4 Å at charge +2, in eV", "methods_and_checks": ["Plane-wave PAW DFT in VASP 6.6.1, with the potentials In_d, Ga_d_GW, Zn, O and H, at 450 eV, in a periodic amorphous cell of about 72 metal atoms, made self-consistent at the one k-point (¼, ¼, ¼). Each run begins with a rough one in PBEsol, which in a charged cell gives a BRMIX warning, as it starts from neutral atoms. Every run is a single point at a structure that r²SCAN relaxed in our DFT code, in a cell that a learned potential had quenched. A defect's structure is a minimum from a search about one site. It needn't be the lowest there, nor its charge the stable one. The cell has one defect for about 100 O, and a uniform background cancels any charge. Its O are matched to the perfect film's by the least movement, which also names any vacant site, and a distance from the defect is from the nearest of that site and its H. The O K edge is the absorption of X-rays by one O's 1s electron, in the dipole approximation, as the mean of three polarisations. The cell is made self-consistent, without spin, with a whole 1s electron or half of one taken from that O and from the cell, in the meta-GGA r²SCAN or LAK. With that density held, the empty levels are found at four special k-points. A line's energy is its level, plus the cost in total energy of the whole hole in the same functional, plus one constant for each method, which puts crystalline ZnO's highest peak at 537.6 eV, the median of seven published spectra, which span 1.1 eV. Lines are Gaussians, 1 eV wide at half height, and there are no vibrations or excitations of a second electron. Everything is for 528 to 548 eV. The edge is where the cross-section first reaches 0.25 Mb, the mean energy is weighted by it, and a peak is a maximum that stands out by 3% of the highest. An initial-state shift is the depth of r²SCAN's 1s level with no hole, less the mean in the perfect cell. For that, the levels of the half of the atoms that lie furthest from the defect are aligned with the perfect cell's. The O is the hydroxyl's, or at a vacancy the one within 4 Å whose level the vacancy changes most, up or down. It's compared with the O at the same site of the perfect film. A film's spectrum would be the mean over all its O. The initial-state shifts aren't corrected for the charged defect's periodic images or background. In, Ga and Zn count as bonded to O within 2.65, 2.35 and 2.5 Å, and to H within 2.45, 2.2 and 2.25, and H to O within 1.3. At three sites in r²SCAN with a whole hole, a 3×3×3 mesh in place of the four k-points changed the cross-section by 1% on average, and moved the edge and peaks by at most 0.1 eV, though a faint peak can come or go. No larger cell was tried, and no second code has repeated a spectrum. Six measured peaks of crystalline β-Ga₂O₃, In₂O₃ and Mg(OH)₂ were compared with our nearest ones. On the scale that we had fixed beforehand, from the highest peaks of ZnO and MgO, r²SCAN's with a whole hole were 1.0 eV off on average, or 30% of the peaks' spacing, which misses our bar of 15%. That matched different peaks of MgO, so after seeing the spectra we set the scale here on ZnO alone. On it the miss is 0.5 eV (15%) with a whole hole in either functional, which is no fresh test. Half a hole does as well on the oxides, but gives no separate first peak in the hydroxide. The heights weren't checked, and we found no measured spectrum of a film like these or of a defect."], "members": [{"note": "Its form lies over another that a wider search found at its site.", "LAK, whole hole": -0.41}, {"note": "Its form lies over another that a wider search found at its site.", "r²SCAN, half a hole": 0.18}, {"member": "cell 1, site 108, O 120 (In2Zn2)", "r²SCAN, half a hole": -0.44}, {"note": "Its form leaves a lasting rearrangement of the film. Its form lies over another that a wider search found at its site.", "r²SCAN, whole hole": -0.28, "LAK, whole hole": -0.28}, {"note": "Its form leaves a lasting rearrangement of the film.", "r²SCAN, whole hole": -0.55, "r²SCAN, half a hole": -0.63}, {"r²SCAN, whole hole": -0.8, "r²SCAN, half a hole": -0.91, "LAK, whole hole": -0.86}, {"member": "cell 2, site 156, O 90 (In3Zn)"}, {"note": "Its form leaves a lasting rearrangement of the film.", "r²SCAN, whole hole": 0.38, "LAK, whole hole": 0.37}, {"note": "Its form lies over another that a wider search found at its site.", "r²SCAN, half a hole": -0.44}, {"note": "Its form leaves a lasting rearrangement of the film.", "r²SCAN, whole hole": -0.61, "r²SCAN, half a hole": -0.7, "LAK, whole hole": -0.67}, {"note": "Its form leaves a lasting rearrangement of the film.", "r²SCAN, whole hole": -0.01, "r²SCAN, half a hole": -0.07, "LAK, whole hole": -0.06}, {"note": "Its form leaves a lasting rearrangement of the film.", "r²SCAN, whole hole": -0.3}, {"LAK, whole hole": -0.36}, {"note": "Its form lies over another that a wider search found at its site."}, {"note": "Its form leaves a lasting rearrangement of the film."}, {"member": "cell 4, site 82, O 104 (In4)", "r²SCAN, whole hole": 0.04, "r²SCAN, half a hole": 0.07, "LAK, whole hole": 0.03}, {"member": "cell 4, site 95, O 108 (In4)", "r²SCAN, whole hole": -1.2, "r²SCAN, half a hole": -1.12, "LAK, whole hole": -1.45}, {"member": "cell 5, site 141, O 119 (In4)", "note": "Its form leaves a lasting rearrangement of the film.", "r²SCAN, whole hole": 0.05, "r²SCAN, half a hole": 0.02, "LAK, whole hole": 0.0}, {"member": "cell 5, site 150, O 150 (In4)", "note": "Its form lies over another that a wider search found at its site.", "r²SCAN, whole hole": 0.06, "r²SCAN, half a hole": 0.0, "LAK, whole hole": 0.07}, {"member": "cell 5, site 150, from a later search, O 88 (In3)", "r²SCAN, whole hole": -0.08, "r²SCAN, half a hole": 0.1, "LAK, whole hole": -0.14}, {"note": "Its form lies over another that a wider search found at its site.", "r²SCAN, whole hole": -0.21}, {"member": "cell 5, site 156, from a later search, O 75 (In3Zn)", "r²SCAN, whole hole": -0.37, "LAK, whole hole": -0.41}, {"r²SCAN, whole hole": 0.08, "r²SCAN, half a hole": 0.14, "LAK, whole hole": 0.09}, {"note": "Its form lies over another that a wider search found at its site."}, {"member": "cell 6, site 154, O 164 (In3Zn)", "r²SCAN, whole hole": -0.68, "r²SCAN, half a hole": -0.88, "LAK, whole hole": -0.67}, {"note": "Its form leaves a lasting rearrangement of the film. Its form lies over another that a wider search found at its site.", "r²SCAN, half a hole": -0.44}, {"note": "Its form lies over another that a wider search found at its site.", "r²SCAN, whole hole": 0.01, "r²SCAN, half a hole": 0.05, "LAK, whole hole": -0.01}, {"r²SCAN, half a hole": -0.54}, {"note": "Its form leaves a lasting rearrangement of the film.", "r²SCAN, whole hole": -0.14, "r²SCAN, half a hole": -0.2}, {"member": "cell 7, site 78, O 142 (In3Zn)", "note": "Its form leaves a lasting rearrangement of the film.", "r²SCAN, whole hole": 0.2, "r²SCAN, half a hole": 0.08}, {"member": "cell 8, site 105, O 142 (In4)", "r²SCAN, half a hole": -0.36}, {"note": "Its form leaves a lasting rearrangement of the film."}, {"member": "cell 8, site 73, O 89 (InZn2)", "note": "Its form lies over another that a wider search found at its site.", "r²SCAN, half a hole": 0.14}, {"note": "Its form leaves a lasting rearrangement of the film. Its form relaxes to another structure in HSE06."}]}, {"quantity": "the change from the perfect film in the mean energy of the most changed O within 4 Å at charge +2, in eV", "methods_and_checks": ["Plane-wave PAW DFT in VASP 6.6.1, with the potentials In_d, Ga_d_GW, Zn, O and H, at 450 eV, in a periodic amorphous cell of about 72 metal atoms, made self-consistent at the one k-point (¼, ¼, ¼). Each run begins with a rough one in PBEsol, which in a charged cell gives a BRMIX warning, as it starts from neutral atoms. Every run is a single point at a structure that r²SCAN relaxed in our DFT code, in a cell that a learned potential had quenched. A defect's structure is a minimum from a search about one site. It needn't be the lowest there, nor its charge the stable one. The cell has one defect for about 100 O, and a uniform background cancels any charge. Its O are matched to the perfect film's by the least movement, which also names any vacant site, and a distance from the defect is from the nearest of that site and its H. The O K edge is the absorption of X-rays by one O's 1s electron, in the dipole approximation, as the mean of three polarisations. The cell is made self-consistent, without spin, with a whole 1s electron or half of one taken from that O and from the cell, in the meta-GGA r²SCAN or LAK. With that density held, the empty levels are found at four special k-points. A line's energy is its level, plus the cost in total energy of the whole hole in the same functional, plus one constant for each method, which puts crystalline ZnO's highest peak at 537.6 eV, the median of seven published spectra, which span 1.1 eV. Lines are Gaussians, 1 eV wide at half height, and there are no vibrations or excitations of a second electron. Everything is for 528 to 548 eV. The edge is where the cross-section first reaches 0.25 Mb, the mean energy is weighted by it, and a peak is a maximum that stands out by 3% of the highest. An initial-state shift is the depth of r²SCAN's 1s level with no hole, less the mean in the perfect cell. For that, the levels of the half of the atoms that lie furthest from the defect are aligned with the perfect cell's. The O is the hydroxyl's, or at a vacancy the one within 4 Å whose level the vacancy changes most, up or down. It's compared with the O at the same site of the perfect film. A film's spectrum would be the mean over all its O. The initial-state shifts aren't corrected for the charged defect's periodic images or background. In, Ga and Zn count as bonded to O within 2.65, 2.35 and 2.5 Å, and to H within 2.45, 2.2 and 2.25, and H to O within 1.3. At three sites in r²SCAN with a whole hole, a 3×3×3 mesh in place of the four k-points changed the cross-section by 1% on average, and moved the edge and peaks by at most 0.1 eV, though a faint peak can come or go. No larger cell was tried, and no second code has repeated a spectrum. Six measured peaks of crystalline β-Ga₂O₃, In₂O₃ and Mg(OH)₂ were compared with our nearest ones. On the scale that we had fixed beforehand, from the highest peaks of ZnO and MgO, r²SCAN's with a whole hole were 1.0 eV off on average, or 30% of the peaks' spacing, which misses our bar of 15%. That matched different peaks of MgO, so after seeing the spectra we set the scale here on ZnO alone. On it the miss is 0.5 eV (15%) with a whole hole in either functional, which is no fresh test. Half a hole does as well on the oxides, but gives no separate first peak in the hydroxide. The heights weren't checked, and we found no measured spectrum of a film like these or of a defect."], "members": [{"note": "Its form lies over another that a wider search found at its site.", "r²SCAN, whole hole": -0.07, "r²SCAN, half a hole": -0.19}, {"note": "Its form lies over another that a wider search found at its site.", "r²SCAN, whole hole": -0.53, "r²SCAN, half a hole": -0.51, "LAK, whole hole": -0.55}, {"member": "cell 1, site 108, O 120 (In2Zn2)", "r²SCAN, whole hole": -0.02, "LAK, whole hole": -0.04}, {"note": "Its form leaves a lasting rearrangement of the film. Its form lies over another that a wider search found at its site.", "r²SCAN, whole hole": -0.75, "r²SCAN, half a hole": -0.88, "LAK, whole hole": -0.75}, {"note": "Its form leaves a lasting rearrangement of the film.", "r²SCAN, whole hole": 0.05, "r²SCAN, half a hole": -0.04, "LAK, whole hole": 0.03}, {"r²SCAN, half a hole": -0.28}, {"member": "cell 2, site 156, O 90 (In3Zn)", "r²SCAN, whole hole": 0.09, "r²SCAN, half a hole": 0.07, "LAK, whole hole": 0.05}, {"note": "Its form leaves a lasting rearrangement of the film.", "r²SCAN, whole hole": -0.19, "r²SCAN, half a hole": -0.19, "LAK, whole hole": -0.2}, {"note": "Its form lies over another that a wider search found at its site.", "r²SCAN, whole hole": 0.08, "r²SCAN, half a hole": 0.01, "LAK, whole hole": 0.08}, {"note": "Its form leaves a lasting rearrangement of the film.", "r²SCAN, whole hole": -0.38, "LAK, whole hole": -0.39}, {"note": "Its form leaves a lasting rearrangement of the film.", "r²SCAN, half a hole": -0.14}, {"note": "Its form leaves a lasting rearrangement of the film.", "r²SCAN, whole hole": 0.05, "r²SCAN, half a hole": 0.04, "LAK, whole hole": -0.01}, {"note": "Its form lies over another that a wider search found at its site."}, {"note": "Its form leaves a lasting rearrangement of the film.", "r²SCAN, half a hole": 0.01}, {"member": "cell 4, site 82, O 104 (In4)", "r²SCAN, whole hole": -0.39, "LAK, whole hole": -0.4}, {"member": "cell 4, site 95, O 108 (In4)", "LAK, whole hole": -0.38}, {"member": "cell 5, site 141, O 119 (In4)", "note": "Its form leaves a lasting rearrangement of the film."}, {"member": "cell 5, site 150, O 150 (In4)", "note": "Its form lies over another that a wider search found at its site.", "r²SCAN, whole hole": -0.68, "r²SCAN, half a hole": -0.74, "LAK, whole hole": -0.69}, {"member": "cell 5, site 150, from a later search, O 88 (In3)", "r²SCAN, whole hole": 0.03, "r²SCAN, half a hole": 0.09, "LAK, whole hole": -0.04}, {"note": "Its form lies over another that a wider search found at its site.", "r²SCAN, half a hole": -0.37}, {"member": "cell 5, site 156, from a later search, O 75 (In3Zn)", "r²SCAN, whole hole": 0.01, "LAK, whole hole": -0.01}, {"r²SCAN, whole hole": 0.0, "LAK, whole hole": -0.02}, {"note": "Its form lies over another that a wider search found at its site."}, {"member": "cell 6, site 154, O 164 (In3Zn)", "r²SCAN, whole hole": -0.01, "r²SCAN, half a hole": -0.1, "LAK, whole hole": 0.0}, {"note": "Its form leaves a lasting rearrangement of the film. Its form lies over another that a wider search found at its site.", "r²SCAN, whole hole": -0.14, "r²SCAN, half a hole": -0.16, "LAK, whole hole": -0.19}, {"note": "Its form lies over another that a wider search found at its site.", "r²SCAN, whole hole": -0.23}, {"r²SCAN, whole hole": 0.07, "r²SCAN, half a hole": -0.06, "LAK, whole hole": 0.02}, {"r²SCAN, whole hole": -0.07, "LAK, whole hole": -0.08}, {"note": "Its form leaves a lasting rearrangement of the film.", "LAK, whole hole": -0.28}, {"member": "cell 7, site 78, O 142 (In3Zn)", "note": "Its form leaves a lasting rearrangement of the film.", "r²SCAN, whole hole": 0.03, "r²SCAN, half a hole": 0.08, "LAK, whole hole": 0.02}, {"member": "cell 8, site 105, O 142 (In4)", "r²SCAN, half a hole": -0.21, "LAK, whole hole": -0.14}, {"note": "Its form leaves a lasting rearrangement of the film.", "r²SCAN, whole hole": 0.09, "r²SCAN, half a hole": 0.0, "LAK, whole hole": 0.04}, {"member": "cell 8, site 73, O 89 (InZn2)", "note": "Its form lies over another that a wider search found at its site.", "r²SCAN, half a hole": -0.3, "LAK, whole hole": -0.3}, {"note": "Its form leaves a lasting rearrangement of the film. Its form relaxes to another structure in HSE06.", "r²SCAN, half a hole": 0.39, "LAK, whole hole": 0.41}]}]}